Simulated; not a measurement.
{"formula": "Ca3Cu2Al2", "space_group": "Pbcm", "property": "electric field gradients and quadrupole couplings", "method": {"name": "r²SCAN", "program": "dft", "known_error": "In our tests on 74 crystals, 83 quadrupole couplings of various elements lay typically 10% from the measured ones, and within 25% four times in five, though small ones can be far off."}, "notes": ["The gradients are for atoms at rest. Vzz is the tensor's principal value of largest size. A coupling is the size of eQVzz/h, for the isotope's tabulated quadrupole moment Q (Stone, IAEA, INDC(NDS)-0833, 2021). A site's number counts its element's sites in the structure's order."], "caution": "Some of these results are doubtful; see the notes after them.", "values": {"sites": {"Ca1": {"Vzz_1e21_V_per_m2": 1.79, "asymmetry": 0.73, "isotope": "43Ca", "quadrupole_coupling_size_MHz": 1.76, "highest_NQR_line_MHz": 0.357}, "Ca2": {"Vzz_1e21_V_per_m2": -2.33, "asymmetry": 0.98, "isotope": "43Ca", "quadrupole_coupling_size_MHz": 2.3, "highest_NQR_line_MHz": 0.441}, "Cu": {"Vzz_1e21_V_per_m2": 5.61, "asymmetry": 0.15, "Vzz_axis": "at 89° to its shortest bond (to Al)", "isotope": "63Cu", "quadrupole_coupling_size_MHz": 29.8, "highest_NQR_line_MHz": 15.0}, "Al1": {"Vzz_1e21_V_per_m2": -1.51, "asymmetry": 0.41, "isotope": "27Al", "quadrupole_coupling_size_MHz": 5.35, "highest_NQR_line_MHz": 1.56}, "Al2": {"Vzz_1e21_V_per_m2": 0.56, "asymmetry": 0.75, "isotope": "27Al", "quadrupole_coupling_size_MHz": 1.99, "highest_NQR_line_MHz": 0.548}}}, "structure": {"cell": {"a": 5.802, "b": 8.297, "c": 13.311}, "sites": [["Ca", "4d", 0.1576, 0.2371, 0.25], ["Ca", "8e", 0.3605, 0.6115, 0.6006], ["Cu", "8e", 0.1148, 0.5267, 0.086], ["Al", "4c", 0.1238, 0.25, 0], ["Al", "4d", 0.3194, 0.5848, 0.25]], "relaxed_in": "r²SCAN", "starting_structure": "a calculated one from the Alexandria database"}, "ground_state": {"method": "r²SCAN", "program": "dft", "energy_above_hull_meV_per_atom": 17, "magnetic_order": "none"}, "notes_on_the_results": {"notes": ["Among the atoms of Cu, Vzz lies along 4 different directions.", "By Löwdin's projections, Cu's d orbitals hold 9.74 electrons, and dxy + dx²−y² − (dxz + dyz)/2 − dz² is −0.05, with z along the axis of Vzz. These counts move charge from anions to cations, so they compare only between sites with like neighbours, and to about 0.03 electron. A positive imbalance makes Vzz more positive, but uneven p orbitals, which aren't counted, often outweigh it.", "At Ca1, Ca2, Al1 and Al2, a coarser mesh of k-points may change the gradient by up to a quarter, or by 0.04 × 10²¹ V/m² where it is small.", "Where the asymmetry is near 1, Vzz's sign and axis say little."]}, "run_times": {"this_property": ["r²SCAN single point with electric field gradients, 2 runs (28 atoms): 18 s (96 k-points) and 47 s (168 k-points) on 16 vCPUs (Intel Xeon).", "r²SCAN single point (28 atoms, 140 k-points): 74 s on 16 vCPUs (Intel Xeon).", "Together these used 37 vCPU-minutes."]}}